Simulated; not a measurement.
{"formula": "Cs2Ag2PaTe4", "space_group": "C2/m", "property": "band gap", "method": {"name": "HSE06, without phonons or spin–orbit coupling", "program": "dft", "known_error": "We have no test on such magnets, and in our tests on four magnetic dioxides of actinides HSE06 missed the measured gap by 0.3 eV on average."}, "notes": ["Whether the gap is direct is judged in the zone of the magnetic cell, which is twice as large as the crystal's primitive cell and folds its bands.", "Spin–orbit coupling, which is left out, splits a partly filled f shell, and may change this gap markedly.", "The remaining notes are on the crystal's structure and ground state.", "Few compounds of Pa have been made, so a missing competing phase is likelier than usual.", "A partly filled 5f shell has several states in r²SCAN, and a calculation can end in one that is up to 0.1 eV per atom above the lowest, with another gap and another ranking of the magnetic orders.", "r²SCAN+rVV10 can choose the wrong magnetic order, or give one to a crystal that really has none."], "caution": "The crystal's structure or ground state is in some doubt; see the notes after the results.", "structure": {"cell": {"a": 16.547, "b": 4.557, "c": 8.921, "beta": 108.77}, "sites": [["Cs", "4i", 0.1352, 0, 0.5688], ["Ag", "4i", 0.3163, 0, 0.0139], ["Pa", "2a", 0, 0, 0], ["Te", "4i", 0.1933, 0, 0.1827], ["Te", "4i", 0.4849, 0, 0.2297]], "relaxed_in": "r²SCAN+rVV10", "starting_structure": "a calculated one from the Alexandria database"}, "values": {"band_gap_eV": 1.34, "gap_type": "direct", "least_direct_gap_eV": 1.34, "band_gap_with_spin_orbit_eV": null}, "ground_state": {"method": "r²SCAN+rVV10", "program": "dft", "energy_above_hull_meV_per_atom": 0, "band_gap_eV": 0.79, "band_gap_with_spin_orbit_eV": 0.61, "magnetic_order": "antiferromagnetic"}, "notes_on_the_results": {"notes": ["HSE06 with spin–orbit coupling isn't set up here for magnets. The change that the coupling makes in r²SCAN+rVV10 would leave a gap of 1.16 eV, but what it does to this partly filled shell there needn't hold in HSE06.", "The remaining notes are on the crystal's structure and ground state.", "The ground state's moments on protactinium are the spins alone, without the orbital moments that spin–orbit coupling brings. The real moments on protactinium, and their order, may be quite different, or they may vanish.", "The ground state's band edges weren't searched for again with spin–orbit coupling, so its gap with that may be too wide."]}, "run_times": {"this_property": ["HSE06 single point with band energies, 2 runs (18 atoms, 12 k-points, bands at 9 k-points, spin-polarised): 14 to 18 min each on 32 vCPUs (Intel Xeon).", "PBEsol+U single point, 2 runs (18 atoms, 4 k-points, spin-polarised): 12 s to 3.3 min each on 4 vCPUs (AMD EPYC).", "PBEsol+U search for the lowest filling of the orbitals (18 atoms, 4 k-points, spin-polarised, light settings): 1.9 min on 4 vCPUs (AMD EPYC).", "Together these used 17 vCPU-hours."]}}